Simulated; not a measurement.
{"formula": "CaLaRhGe2", "space_group": "C2/m", "property": "relaxed structure and formation energy", "method": {"name": "r²SCAN", "program": "dft", "known_error": "On alloys and other crystals with few anions or none in our tests, it missed measured formation enthalpies by 0.05 eV per atom and volumes by 1.5% on average. Its competing phases and elements may have used any of our builds. Put on one zero, their energies agreed within 0.13 meV per atom in nine of ten, but about one magnetic run in fifty ended in another state."}, "notes": ["A learned potential took the relaxation's first steps, and DFT finished it. No distortion of lower symmetry was looked for, except any that an order of spins or orbitals brings, so the crystal may be unstable against one.", "The hull is built from a list of measured and predicted phases of these elements, in the same method. Most of those were relaxed by a learned potential and then loosely by DFT, which in a few left the potential's cell as it was.", "In our tests the cohesive energies of 22 transition metals missed by 0.4 eV per atom on average, and a compound carries its elements' errors in proportion.", "The states at the Fermi level are averaged over about 0.1 eV.", "A label such as Ge1 counts that element's sites, in the structure's order.", "The formation energy is relative to fcc Ca, double hcp La, fcc Rh and diamond Ge.", "Our list of phases has no other structure of this formula, so none was compared."], "values": {"formation_energy_eV_per_atom": -0.82, "energy_above_hull_meV_per_atom": 103, "cohesive_energy_eV_per_atom": 4.66, "band_gap_eV": 0.0, "states_at_fermi_level_per_eV_per_atom": 0.34, "unenhanced_sommerfeld_coefficient_mJ_per_K2_per_mol_of_atoms": 0.8, "density_g_per_cm3": 6.08, "volume_Å3_per_atom": 23.35, "magnetic_order": "none", "dimensions_of_bonding": 3, "is_polar": false, "nearest_neighbours_Å": {"Ge–Ge": 2.49, "Rh–Ge": 2.49, "La–Rh": 2.99, "Ca–Ge": 3.11}, "neighbours": {"Ca": "7 Ge at 3.11 to 3.34 Å and 4 Rh (2 at 3.20, 1 at 3.23 and 1 at 3.32 Å)", "La": "2 Rh at 2.99 Å, 6 Ge at 3.06 to 3.24 Å, 3 La (2 at 3.85 and 1 at 3.97 Å) and 1 Ca at 3.88 Å", "Rh": "3 Ge (2 at 2.49 and 1 at 2.55 Å), 2 La at 2.99 Å and 4 Ca (2 at 3.20, 1 at 3.23 and 1 at 3.32 Å)", "Ge1": "1 Rh at 2.55 Å, 1 Ge at 2.65 Å (Rh–Ge–Ge 109°), 5 La (2 at 3.16, 2 at 3.23 and 1 at 3.24 Å) and 2 Ca at 3.24 Å", "Ge2": "1 Ge at 2.49 Å, 2 Rh at 2.49 Å, 1 La at 3.06 Å and 5 Ca (2 at 3.11, 1 at 3.19 and 2 at 3.34 Å)"}, "lowest_mixture_of_other_formulas": [{"formula": "Ca3La2Ge4", "space_group": "P2_1/c", "share_of_atoms": 0.45, "formation_energy_eV_per_atom": -0.897, "structure_is_from": "Alexandria"}, {"formula": "La3Rh4Ge4", "space_group": "Immm", "share_of_atoms": 0.367, "formation_energy_eV_per_atom": -0.993, "structure_is_from": "the Materials Project"}, {"formula": "CaRh2Ge2", "space_group": "I4/mmm", "share_of_atoms": 0.125, "formation_energy_eV_per_atom": -0.867, "structure_is_from": "the Materials Project"}, {"formula": "Ca3Rh2Ge2", "space_group": "Pbcm", "share_of_atoms": 0.058, "formation_energy_eV_per_atom": -0.805, "structure_is_from": "Alexandria"}], "energy_above_that_mixture_meV_per_atom": 103}, "structure": {"cell": {"a": 11.161, "b": 4.24, "c": 11.194, "beta": 118.17}, "sites": [["Ca", "4i", 0.2034, 0, 0.1496], ["La", "4i", 0.4071, 0, 0.6137], ["Rh", "4i", 0.0669, 0, 0.8145], ["Ge", "4i", 0.1168, 0, 0.6142], ["Ge", "4i", 0.4467, 0, 0.0757]], "relaxed_in": "r²SCAN", "before_relaxation": {"source": "a calculated one from the Open Quantum Materials Database", "space_group": "C2/m", "cell": {"a": 11.235, "b": 4.242, "c": 11.271, "beta": 118.08}, "sites": [["Ca", "4i", 0.2068, 0, 0.1461], ["La", "4i", 0.4032, 0, 0.6099], ["Rh", "4i", 0.059, 0, 0.8086], ["Ge", "4i", 0.117, 0, 0.6146], ["Ge", "4i", 0.4536, 0, 0.0809]]}}, "notes_on_the_results": {"notes": ["No lower state came from starting with parallel or opposed spins."]}, "run_times": {"relaxation_and_ground_state": ["The learned potential PET-MAD, first guess at the structure, which DFT may not use (10 atoms): 15 s on 4 vCPUs (AMD EPYC).", "r²SCAN single point, 4 runs (10 atoms): from 14 s (162 k-points, light settings) to 27 s (40 k-points, spin-polarised) on 4 vCPUs (Intel Xeon), summing to 81 s.", "r²SCAN single point, 9 runs: from 6 s (10 atoms, 180 k-points, spin-polarised, light settings) to 52 s (20 atoms, 90 k-points, spin-polarised, light settings) on 16 vCPUs, summing to 2.8 min.", "r²SCAN relaxation (10 atoms, 200 k-points, 8 steps): 12 s on 16 vCPUs (AMD EPYC).", "r²SCAN single point with band energies (10 atoms, 240 k-points, bands at 283 k-points): 30 s on 16 vCPUs (Intel Xeon).", "Together these used 63 vCPU-minutes."]}}